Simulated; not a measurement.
{"formula": "TiFeGe", "space_group": "I4/mmm", "property": "plasma frequency and Fermi velocity", "method": {"name": "r²SCAN", "program": "The DFT code and BoltzTraP2 26.3.1", "known_error": "In our tests on 28 metals, its plasma frequencies missed the measured ones by 13% in the median and were mostly too high, most of all in the magnets Fe and FeSn, at 1.7 and 2.6 times the measured."}, "notes": ["BoltzTraP2 interpolated the bands from 525 irreducible k-points. The sums over the Fermi surface are at 300 K, without spin–orbit coupling. The plasma frequency is Drude's, unscreened. All electrons are taken to have one mean free path λ, which isn't calculated. Correlations that make electrons heavier are left out.", "These are the figures of the magnetic order that is given, and can change much with that order.", "The remaining notes are on the crystal's structure and ground state.", "r²SCAN puts the magnetic metals Cr, Fe and Co too low in energy beside many of their compounds, so one that has been made can seem unstable, most of all where that element is among its competing phases.", "r²SCAN can give a metal moments that are too large, or that the real one lacks, and can choose the wrong order."], "caution": "The crystal's structure or ground state is in some doubt; see the notes after the results.", "structure": {"cell": {"a": 3.605, "c": 13.404}, "sites": [["Ti", "4e", 0, 0, 0.1712], ["Fe", "4c", 0, 0.5, 0], ["Ge", "4e", 0, 0, 0.3664]], "relaxed_in": "r²SCAN", "starting_structure": "a calculated one from the Alexandria database"}, "values": {"plasma_frequency_eV": 3.49, "rms_fermi_velocity_1e5_m_per_s": 3.48, "resistivity_times_mean_free_path_1e-16_ohm_m2": 14.9, "lowest_plasma_frequency_eV": 3.37, "highest_plasma_frequency_eV": 3.56, "resistivity_times_mean_free_path_along_best_axis_1e-16_ohm_m2": 14.6, "resistivity_times_mean_free_path_along_worst_axis_1e-16_ohm_m2": 15.5, "spin_polarisation_of_current_percent": 25}, "ground_state": {"method": "r²SCAN", "program": "dft", "energy_above_hull_meV_per_atom": 11, "magnetic_order": "ferromagnetic"}, "notes_on_the_results": {"notes": ["The plasma frequency is 3.56 eV in the ab plane and 3.37 along c, with a root mean square of 3.49.", "The resistivity times λ is 14.6 × 10⁻¹⁶ Ω m² in the ab plane and 15.5 along c, with a harmonic mean of 14.9.", "The mean plasma frequency is 2.77 eV for the majority spin and 2.14 eV for the minority spin, which add in squares. In these sums the two spins have 0.31 and 0.25 states per eV and atom, with root-mean-square velocities of 3.70 and 3.19 × 10⁵ m/s. With one relaxation time, the current's spin polarisation is 25%, in favour of the majority spin.", "The remaining notes are on the crystal's structure and ground state.", "The crystal lies 11 meV per atom above another structure of this formula, one from our own calculations in space group Pnma."]}, "run_times": {"this_property": ["r²SCAN single point with band energies (6 atoms, 1,024 k-points, bands at 100 k-points, spin-polarised): 34 s on 4 vCPUs (Intel Xeon).", "r²SCAN single point with band energies, 4 runs (6 atoms, 1,024 k-points, spin-polarised): from 10 s (bands at 212 k-points) to 15 s (bands at 320 k-points) on 16 vCPUs (Intel Xeon), summing to 47 s.", "BoltzTraP2, band interpolation and Boltzmann transport, 3 runs (6 atoms, 10 bands): from 6 s (100 irreducible k-points) to 9 s (525 irreducible k-points) on 4 vCPUs (AMD EPYC), summing to 21 s.", "Together these used 16 vCPU-minutes."]}}